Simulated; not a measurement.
{"what": "The passage of one Ir atom through monolayer h-BN with a four-atom hole (one N and its three neighbours).", "series": ["Metals through monolayer h-BN with a four-atom hole (one N and its three neighbours) (the metal changes)", "Ir through openings in monolayer h-BN (the opening changes)"], "method": "Plane-wave PAW DFT in our DFT code, with a smooth cutoff about 570 eV, Gaussian smearing of 0.01 eV, a dipole correction and a search for lower electronic states at each minimum and top. Structures, and every value that names no other method, are from r²SCAN+rVV10 on Γ alone, at its own lattice constant. The values of HSE06+rVV10, rev-vdW-DF2, RPBE are single points at those structures, and not their own minima or saddles. HSE06's rVV10 has our DFT code's own fitted damping. RPBE has no dispersion. The periodic cell is neutral, with one guest, and the sheet free-standing, with no substrate, metal film or field. Energies are static, with no zero-point or thermal terms, and with collinear spin and no spin–orbit coupling.", "search": "The learned potential PET-MAD-S 1.6 proposed the structures: it dropped the atom on up to ten spots of each face (or of one, where they're alike) and put it at 16 random places in the sheet, all within 3.1 Å of the defect's middle, and relaxed 1 way through, of which 1 had its minima relaxed in DFT. The minima and tops given here were then relaxed in r²SCAN+rVV10, with every atom free and the cell fixed, the tops by a climbing elastic band. The atom was also dropped into the widest channel, and straight over the potential's best landing, in r²SCAN+rVV10 itself. The path is the lowest over all those hops, which may be joined through copies by symmetry. Hops that looked far lower than the highest weren't climbed. No path was tried on which the atom stays behind in place of one of the sheet's, so a lower route may exist.", "lab_check": "The barriers are unchecked, as we found no measured one for a metal's passage through a known opening. Against related measurements, mostly on supported sheets or bulk crystals, r²SCAN+rVV10 missed two of our marks. Taking a top under the free atom's energy plus 0.3 eV as passable, it gave 4 of 5 reported outcomes (3 of them inferred with DFT's help), but not the only one that was blocked, Au at bilayer silica. For K on graphene it gave a binding 46% (0.46 eV) stronger, and a height just over 7% lower, than those on graphite, against marks of 25% and 7%. It met our marks on 6 bond lengths in graphene's holes (1.2% off on average; 4 are EXAFS fits of N-doped carbon powders) and on adatoms' sites and magnetism (5 of 6 right, but not Co's site).", "known_errors": "The search can miss a lower path or minimum. A second one, with other random starts and twice the effort, moved 5 of 58 random cases' barriers by over 0.1 eV: one down by 0.4 eV (53%), and four up by 8 to 14%. Another learned potential led DFT to a barrier over 0.1 eV lower in 2 of 27 (by 4 to 5%), and to such a deeper minimum in 1 of 28 (by 7% of its binding). Cells about twice as large moved 10 barriers by 0.05 eV on average (1.5% of their mean, but 45% of the smallest), and their binding energies by up to 7%, though the cases that depend most on the k-mesh weren't among them. In 4 cases VASP, on the same structures, differed by up to 0.02 eV in the barrier (at most 8%) and up to 0.13 eV in the binding energy (29% of that one).", "definitions": "A minimum counts if the guest has pulled none of the sheet's atoms from its place and lies within 3.9 Å of the defect's axis, or else only where no other was found. A landing is the lowest such one that an atom dropped from that side relaxed into, which can lie within the sheet, or at which the proposed paths stopped at over 0.5 Å from the middle on that side, if the way from there has the same top. A barrier is the path's top over that landing, so it leaves out the energy to get away again afterwards. The binding energy is the free atom's and the empty sheet's, less that of the deepest minimum that counts, which needn't lie on the path. A height is over the sheet's middle plane, as that lies about the atom. The solid metal is fcc Ir.", "empty_sheet": {"cell": "B33N35", "unstrained_lattice_constant_A": 2.499, "faces_are_alike": true, "widest_straight_channel_radius_to_the_nuclei_A": 2.3, "buckling_A": 0.0, "cell_moment_muB": {"r²SCAN+rVV10": 0.0, "HSE06+rVV10": 0.0, "rev-vdW-DF2": 0.0, "RPBE": 0.0}, "highest_filled_and_lowest_empty_level_from_the_upper_vacuum_eV": {"r²SCAN+rVV10": [-5.93, -3.62], "HSE06+rVV10": [-6.51, -3.04]}, "about": "This is the lowest form that was found from starts near the plain cut. One whose atoms have hopped to other sites could be lower.", "largest_move_as_the_opening_relaxed_A": 0.48}, "free_atom_moment_muB": {"r²SCAN+rVV10": 3.0, "HSE06+rVV10": 3.0, "rev-vdW-DF2": 3.0, "RPBE": 3.0}, "outcome": "From above the atom relaxes as far as it does from below, so no barrier was found on the way in. What holds it back is the depth of its minimum. In r²SCAN+rVV10 the opening holds the atom 7.8 eV more tightly than the perfect sheet does, so getting away costs more than passing.", "energies": {"barrier_from_above_eV": {"r²SCAN+rVV10": 0.0}, "binding_energy_eV": {"r²SCAN+rVV10": 8.85, "HSE06+rVV10": 8.38, "rev-vdW-DF2": 7.95, "RPBE": 6.65}, "deepest_minimum_over_the_solid_metal_eV": {"r²SCAN+rVV10": -1.26}, "deepest_minimum_over_an_adatom_on_the_perfect_sheet_eV": {"r²SCAN+rVV10": -7.78, "HSE06+rVV10": -7.48, "rev-vdW-DF2": -6.96, "RPBE": -6.42}}, "agreement": {"binding_energy": "The 4 functionals span 2.20 eV (25% of r²SCAN+rVV10's value), and agree on the sign."}, "landing_from_above": {"height_A": 0.0, "nearest_neighbours_A": {"N": [1.91, 1.91]}, "guest_hirshfeld_moment_muB": 1.64, "guest_bader_charge_e": 1.17, "largest_move_of_a_sheet_atom_A": 0.58, "cell_moment_muB": {"r²SCAN+rVV10": 1.0, "HSE06+rVV10": 1.0, "rev-vdW-DF2": 1.0, "RPBE": 1.0}, "highest_filled_and_lowest_empty_level_from_the_upper_vacuum_eV": {"r²SCAN+rVV10": [-6.01, -5.46], "HSE06+rVV10": [-6.48, -5.26]}}, "structures": {"about": "Cartesian positions in Å, from r²SCAN+rVV10, of the guest and of 24 of the sheet's atoms about its way.", "cell": [[14.996, 0.0, 0.0], [-7.498, 12.987, 0.0], [0.0, 0.0, 14.0]], "empty": ["B -2.51 2.80 0.00", "N -1.40 1.83 0.00", "B 1.17 -3.57 0.00", "N 2.45 -4.28 0.00", "N 0.89 -2.13 0.00", "N 2.29 0.29 0.00", "B 0.00 2.41 0.00", "N 1.40 1.83 0.00", "N 0.00 4.07 0.00", "B 2.09 -1.20 0.00", "N 3.52 -2.03 0.00", "B 3.68 0.77 0.00", "B 2.51 2.80 0.00", "N 3.78 2.18 0.00", "B -3.66 -3.52 0.00", "N -2.45 -4.28 0.00", "N -3.52 -2.03 0.00", "B -3.68 0.77 0.00", "N -2.29 0.29 0.00", "N -3.78 2.18 0.00", "B -1.17 -3.57 0.00", "N 0.00 -4.37 0.00", "B -2.09 -1.20 0.00", "N -0.89 -2.12 0.00"], "landing_from_above": ["Ir 0.00 -0.74 0.00", "B -2.50 2.87 0.18", "N -1.23 2.26 0.35", "B 1.24 -3.60 0.07", "N 2.49 -4.32 0.08", "N 1.28 -2.15 0.11", "N 2.41 -0.03 0.09", "B 0.00 2.86 0.01", "N 1.23 2.26 -0.34", "N 0.00 4.33 0.01", "B 2.54 -1.43 0.08", "N 3.77 -2.17 0.05", "B 3.66 0.71 -0.01", "B 2.50 2.87 -0.17", "N 3.73 2.15 -0.08", "B -3.75 -3.61 -0.07", "N -2.49 -4.32 -0.08", "N -3.77 -2.17 -0.06", "B -3.66 0.71 -0.01", "N -2.41 -0.03 -0.10", "N -3.73 2.15 0.07", "B -1.24 -3.60 -0.06", "N 0.00 -4.33 0.00", "B -2.54 -1.43 -0.08", "N -1.28 -2.15 -0.11"]}, "run_times": ["relaxation with r²SCAN+rVV10 in our DFT code (2 atoms): 4 s on 8 vCPUs (AMD EPYC).", "starting structures, relaxed by the learned potential PET-MAD-S 1.6 (68 atoms): 63 s on 4 vCPUs (AMD EPYC).", "r²SCAN+rVV10 relaxations in our DFT code, with searches for lower electronic states, 22 runs (68 to 69 atoms): 26 to 905 s each on 16 vCPUs (AMD EPYC, Intel Xeon).", "a search for resting places and paths, by the learned potential PET-MAD-S 1.6 (69 atoms): 247 s on 8 vCPUs (AMD EPYC).", "single points in our DFT code, with searches for lower electronic states, by r²SCAN+rVV10, rev-vdW-DF2, RPBE, 3 runs (1 to 69 atoms): 74 to 217 s each on 16 vCPUs (AMD EPYC).", "HSE06+rVV10 single point in our DFT code, started from r²SCAN+rVV10's, with searches for lower electronic states, 3 runs (1 to 69 atoms): 28 to 32 s each on one H200.", "r²SCAN+rVV10 relaxation of the solid metal in our DFT code (1 atoms): 9 s on 8 vCPUs (AMD EPYC)."]}